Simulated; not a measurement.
{"formula": "NaTi2I6", "space_group": "C2", "property": "electric field gradients and quadrupole couplings", "method": {"name": "r²SCAN+U+rVV10 (U = 1.4 eV on Ti)", "program": "dft", "known_error": "In our tests on 74 crystals, none a known magnet or with a U, 83 quadrupole couplings lay typically 10% from the measured ones, but small ones can be far off, and in four salts with nearly degenerate d orbitals Fe's Mössbauer splittings were mostly 1.6 to 3 times too large."}, "notes": ["The gradients are for atoms at rest. Vzz is the tensor's principal value of largest size. A coupling is the size of eQVzz/h, for the isotope's tabulated quadrupole moment Q (Stone, IAEA, INDC(NDS)-0833, 2021). A site's number counts its element's sites in the structure's order.", "Spin–orbit coupling is left out, which can move the gradients at and beside I. In our tests it moved some heavy elements' by next to nothing, and Bi's in Bi₂Se₃ by over half.", "The gradients are those of the magnetic state, whose order, uneven filling of the orbitals or slight distortion can give a site a gradient or an asymmetry that the structure's symmetry forbids. Where it makes a site's atoms differ, the largest is given. An NQR line leaves out the hyperfine field of that order, which would split it.", "The remaining notes are on the crystal's structure and ground state.", "The crystal's structure is within 0.1 Å of space group P312.", "In our tests on five chlorides and bromides, the gap in r²SCAN with a U was up to 1.5 eV too narrow.", "r²SCAN+U+rVV10 can choose the wrong magnetic order, or give one to a crystal that really has none.", "With a U, an order of the d orbitals can distort a crystal far more than it really does."], "caution": "Some of these results are doubtful; see the notes after them.", "values": {"sites": {"Na": {"Vzz_1e21_V_per_m2": -0.173, "asymmetry": 0.04, "isotope": "23Na", "quadrupole_coupling_size_MHz": 0.436, "highest_NQR_line_MHz": 0.218}, "Ti1": {"Vzz_1e21_V_per_m2": 7.64, "asymmetry": 0.03, "isotope": "49Ti", "quadrupole_coupling_size_MHz": 45.7, "highest_NQR_line_MHz": 9.78}, "Ti2": {"Vzz_1e21_V_per_m2": 3.54, "asymmetry": 0.85, "isotope": "49Ti", "quadrupole_coupling_size_MHz": 21.2, "highest_NQR_line_MHz": 4.19}, "I1": {"Vzz_1e21_V_per_m2": -27.2, "asymmetry": 0.51, "Vzz_axis": "at 87° to its shortest bond (to Ti)", "isotope": "127I", "quadrupole_coupling_size_MHz": 453, "highest_NQR_line_MHz": 130}, "I2": {"Vzz_1e21_V_per_m2": -24.0, "asymmetry": 0.67, "Vzz_axis": "at 87° to its shortest bond (to Ti)", "isotope": "127I", "quadrupole_coupling_size_MHz": 399, "highest_NQR_line_MHz": 111}, "I3": {"Vzz_1e21_V_per_m2": -25.1, "asymmetry": 0.58, "Vzz_axis": "at 88° to its shortest bond (to Ti)", "isotope": "127I", "quadrupole_coupling_size_MHz": 418, "highest_NQR_line_MHz": 119}}}, "structure": {"cell": {"a": 7.307, "b": 12.577, "c": 6.946, "beta": 90.35}, "sites": [["Na", "2a", 0, 0, 0], ["Ti", "2b", 0, 0.3359, 0.5], ["Ti", "2b", 0, 0.6639, 0.5], ["I", "4c", 0.1429, 0.4959, 0.7432], ["I", "4c", 0.1713, 0.1789, 0.7345], ["I", "4c", 0.1809, 0.8271, 0.7328]], "relaxed_in": "r²SCAN+U+rVV10 (U = 1.4 eV on Ti)", "starting_structure": "a calculated one from the Alexandria database"}, "ground_state": {"method": "r²SCAN+U+rVV10", "program": "dft", "energy_above_hull_meV_per_atom": 33, "magnetic_order": "ferromagnetic", "kind_of_order_is_decided_in_this_method": false}, "notes_on_the_results": {"notes": ["By Löwdin's projections, I1's p orbital along the axis of Vzz holds 1.92 electrons, and the two across it 1.75 each on average; I2's p orbital along the axis of Vzz holds 1.91 electrons, and the two across it 1.76 each on average; I3's p orbital along the axis of Vzz holds 1.93 electrons, and the two across it 1.77 each on average. These counts move charge from anions to cations, so they compare only between sites with like neighbours, and to about 0.03 electron. In our tests an imbalance of under 0.2 electron followed the gradient poorly.", "Where the asymmetry is near 1, Vzz's sign and axis say little.", "The remaining notes are on the crystal's structure and ground state.", "The crystal's relaxation began in space group P-31m with 9 atoms in the primitive cell, and didn't keep that symmetry.", "The magnetic order is undecided, since the lowest states are too close to rank with confidence.", "The electrons with a U may settle in several states, and this is the lowest that a search found in this cell."]}, "run_times": {"this_property": ["r²SCAN+U+rVV10 single point with electric field gradients (9 atoms, 120 k-points, spin-polarised): 1.7 min on 16 vCPUs (Intel Xeon).", "r²SCAN+U+rVV10 single point (9 atoms, 120 k-points, spin-polarised): 1.8 min on 16 vCPUs (Intel Xeon).", "Together these used 55 vCPU-minutes."]}}